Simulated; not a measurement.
{"formula": "MnGe", "space_group": "P2_13", "property": "thermal expansion", "method": {"name": "the quasi-harmonic approximation to first order (Grüneisen's relation), by finite displacements in r²SCAN", "program": "The DFT code for the forces and stresses, with our own scripts for the phonons and their sums", "known_error": "In our test of r²SCAN on 24 metals, mostly elements, the mean coefficient near 300 K was typically 10% from the measured one, and nine in ten were within 27%."}, "notes": ["The phonons are frozen waves at 4 special wavevectors, in supercells of up to 32 atoms, with the crystal pulled and pushed by up to 0.8%.", "The modes and the stiffness are kept as at 0 K, so above 300 K a real crystal's coefficient usually rises further than these do.", "The full quasi-harmonic approximation, which lets the crystal soften as it swells, is no surer than the first order. Here the full approximation takes each frequency as a straight line in the strain. In our test on seven cubic crystals, a fifth to a third of its rise over the first-order value came from that simplification.", "The listed modes are at the volume of 0 K, and their Grüneisen parameters are for pressure from all sides. A single mode's is less sure than a group's, above all at a low frequency.", "Left out are defects, melting and other changes of phase, and any anharmonicity beyond the modes' shift with strain.", "The spins are held in their order of 0 K at every temperature, so the change of volume as that order is lost, as in Invar, is left out too, as is their heat capacity.", "In our test of r²SCAN on magnetic metals, the mean coefficient was 1% too high for Fe, 18% too high for Co, 19% too low for Ni (against values from memory), and 2.4 times the measured one for Cr, which is near its Néel point.", "A mean coefficient is over the directions, and at one temperature unless a range is named. The bulk moduli are Reuss's bound. Those at 0 and 300 K are the static lattice's at those temperatures' volumes, so they have only the softening that comes from swelling. The modes are grouped by frequency, and their Grüneisen parameters are weighted by heat capacity. Those, the thermal pressures and any compliances are at the volume of 0 K with zero-point motion, and the mean coefficient is the thermal pressure over three times the modulus there.", "Wavevectors q are in the reciprocal axes of the conventional cell.", "The remaining notes are on the crystal's structure and ground state.", "A real form can lie above another if it is made at high pressure or temperature. DFT can also misrank two forms, as r²SCAN puts rutile above anatase, and hcp Co above bcc.", "A non-collinear magnetic order, of which none was calculated, may be lower.", "r²SCAN can give a metal moments that are too large, or that the real one lacks, and can choose the wrong order.", "r²SCAN's large moments on Mn made several metals' volumes over 5% too large in our tests."], "caution": "The crystal's structure or ground state is in some doubt; see the notes after the results.", "values": {"mean_linear_expansion_at_300_K_1e-6_per_K": 27, "mean_linear_expansion_by_temperature_1e-6_per_K": {"100 K": 18.4, "200 K": 25, "300 K": 27, "400 K": 27, "500 K": 28, "700 K": 28, "1000 K": null, "1300 K": null}, "mean_linear_expansion_from_300_to_1000_K_1e-6_per_K": null, "fully_quasi_harmonic_expansion_at_300_K_1e-6_per_K": 33, "electrons_part_of_expansion_1e-6_per_K": 0.3, "mean_gruneisen_parameter_at_300_K": 2.07, "mean_frequency_by_third_of_the_modes_cm-1": {"lowest": 97, "middle": 160, "highest": 228}, "gruneisen_parameter_by_third_of_the_modes": {"lowest": 2.2, "middle": 2.1, "highest": 1.9}, "part_of_mean_expansion_by_third_of_the_modes_1e-6_per_K": {"lowest": 9.6, "middle": 8.8, "highest": 7.9}, "thermal_pressure_at_300_K_MPa_per_K": 5.7, "zero_point_swelling_percent_of_volume": 0.93, "volume_at_300_K_Å3_per_atom": 14.69, "density_at_300_K_g_per_cm3": 7.21, "static_bulk_modulus_GPa": 75, "bulk_modulus_at_0_K_GPa": 71, "bulk_modulus_at_300_K_GPa": 65, "heat_capacity_at_constant_pressure_at_300_K_J_per_K_mol_atoms": 25.1, "specific_heat_at_300_K_J_per_g_K": 0.394, "electrons_part_of_heat_capacity_J_per_K_mol_atoms": 0.3, "calculated_wavevectors": [{"at": "q = (1/4, 1/4, 0)", "percent_of_zone": 25.0, "modes_as_cm-1_and_gruneisen_parameter": [[56, 1.8], [62, 1.9], [94, 2.3], [95, 2.1], [102, 2.5], [105, 2.2], [110, 2.0], [115, 2.2], [117, 2.2], [137, 2.0], [144, 2.3], [154, 2.0], [174, 1.98], [184, 2.02], [188, 2.13], [193, 2.17], [197, 2.09], [204, 2.09], [207, 2.09], [214, 2.08], [235, 1.77], [257, 1.76], [259, 1.82], [260, 1.8]]}, {"at": "q = (1/4, 1/4, 0)", "percent_of_zone": 25.0, "modes_as_cm-1_and_gruneisen_parameter": [[60, 1.9], [61, 2.1], [92, 2.2], [101, 2.0], [105, 2.1], [106, 2.2], [108, 2.5], [117, 2.1], [119, 2.2], [138, 2.0], [145, 2.0], [159, 1.8], [171, 1.99], [182, 2.13], [187, 2.14], [197, 2.08], [199, 2.23], [203, 1.99], [205, 2.09], [213, 1.99], [236, 1.76], [254, 1.83], [260, 1.81], [266, 1.78]]}, {"at": "q = (1/2, 1/4, 1/4)", "percent_of_zone": 25.0, "modes_as_cm-1_and_gruneisen_parameter": [[84, 2.3], [84, 2.3], [97, 2.2], [97, 2.2], [105, 2.2], [105, 2.2], [116, 2.4], [116, 2.4], [131, 2.2], [131, 2.2], [150, 2.0], [150, 2.0], [172, 2.16], [172, 2.16], [179, 2.14], [179, 2.14], [192, 1.98], [192, 1.98], [211, 2.14], [211, 2.14], [246, 1.78], [246, 1.78], [254, 1.83], [254, 1.83]]}, {"at": "q = (1/2, 1/4, 1/4)", "percent_of_zone": 25.0, "modes_as_cm-1_and_gruneisen_parameter": [[84, 2.3], [84, 2.3], [95, 2.2], [95, 2.2], [107, 2.4], [107, 2.4], [120, 2.2], [120, 2.2], [135, 2.0], [135, 2.0], [146, 1.9], [146, 1.9], [170, 1.9], [170, 1.9], [182, 2.16], [182, 2.16], [192, 2.05], [192, 2.05], [212, 2.06], [212, 2.06], [245, 1.82], [245, 1.82], [257, 1.82], [257, 1.82]]}]}, "measured": ["Measured: bulk modulus 106 GPa (cubic B20, powder, neutron diffraction under pressure)."], "structure": {"cell": {"a": 4.855}, "sites": [["Mn", "4a", 0.3619, 0.3619, 0.3619], ["Ge", "4a", 0.6558, 0.6558, 0.6558]], "relaxed_in": "r²SCAN", "starting_structure": "a calculated one from the Materials Project"}, "ground_state": {"method": "r²SCAN", "program": "dft", "energy_above_hull_meV_per_atom": 88, "magnetic_order": "antiferromagnetic"}, "notes_on_the_results": {"notes": ["As a check, a set that samples the zone more coarsely (one special wavevector, in a supercell of 16 atoms) gives a mean coefficient of 27.3 × 10⁻⁶/K and a mean Grüneisen parameter of 2.12, both at 300 K. Both sets were chosen by the learned potential PET-OMat, which gives 8.5 × 10⁻⁶/K for the mean coefficient at 300 K, on a structure that the potential relaxed and DFT didn't.", "By 1000 K its mean length has changed by over 1.7%, beyond which this first-order theory isn't trusted. At face value, and if the crystal stays solid, its mean coefficients in 10⁻⁶/K are 28.5 at 1000 K, 28.9 at 1300 K and an average of 27.9 from 300 to 1000 K, none of which is counted as a result.", "In the coarser set of wavevectors, the Grüneisen parameters of the groups of modes differ by up to 0.09, and their mean frequencies by up to 4%.", "No mode at these wavevectors has a negative Grüneisen parameter.", "In DFT the crystal has no imaginary mode at the wavevectors that were calculated for these numbers, near the volume that zero-point motion gives it. The electrons are smeared by 0.25 eV, which can hide an instability that comes from states near the Fermi level. The crystal is stable throughout the zone in the learned potential PET-OMat, on a structure that the potential relaxed and DFT didn't.", "A wavevector is listed more than once where its magnetic state makes waves of that name unlike.", "A separate calculation of its harmonic spectrum, by frozen waves, found no imaginary mode at its own wavevectors.", "The remaining notes are on the crystal's structure and ground state.", "Another structure of this formula, one built by analogy with a form of NiGe, in space group P6_3/mmc, lies 57 meV per atom below the crystal.", "In its magnetic order, a distortion strains the crystal by up to 1.0% and shifts atoms by up to 0.04 Å, which is averaged out in the structure that is given."]}, "run_times": {"this_property": ["The learned potential PET-OMat, relaxation, and quasi-harmonic phonons in supercells (8-atom unit cell): 58 s on 4 vCPUs (AMD EPYC).", "r²SCAN single point, 121 runs (spin-polarised): from 89 s (16 atoms, 350 k-points, 529 eV cutoff) to 29 min (32 atoms, 70 k-points, 527 eV cutoff) on 4 vCPUs, summing to 11 h.", "r²SCAN single point, 26 runs (spin-polarised): from 29 s (16 atoms, 350 k-points, 529 eV cutoff) to 4.7 min (32 atoms, 60 k-points) on 16 vCPUs, summing to 28 min.", "r²SCAN single point, 7 runs (spin-polarised): from 4 s (16 atoms, 126 k-points, 527 eV cutoff) to 6 s (32 atoms, 70 k-points, 527 eV cutoff) on one H100 GPU, summing to 33 s.", "Together these used 51 vCPU-hours and 33 s of an H100."]}}